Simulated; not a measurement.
{"formula": "Y4PtGa3", "space_group": "Imm2", "property": "surface energy and work function", "of": {"face": "(0 0 1)", "terminations": ["Y, with Ga at 0.69 Å beneath it as cut", "Y, with Ga at 0.56 Å beneath it as cut"]}, "method": {"name": "r²SCAN on a slab", "program": "dft", "known_error": "In our r²SCAN tests, work functions were 0.2 eV too low on average and up to 0.7 (37 faces of 16 crystals), and five elements' mean surface energies within 21% of measurement; compounds' are untested."}, "notes": ["The surface stress is rough: in our test on one face of a metal, it went from 0.8 to 1.9 N/m with the mesh and the thickness.", "The slab's two sides differ, so its energy and stress are their means, and any pair of numbers is in the order of the terminations.", "The slab is bare and stoichiometric. A learned potential (PET-OMat) chose its cut and starting positions, from which r²SCAN relaxed it, with its middle held. A reconstruction may have been missed, and no other thickness was tried.", "The values leave out spin–orbit coupling."], "values": {"mean_surface_energy_J_per_m2": 0.89, "work_function_eV": [2.9, 3.39], "mean_tensile_surface_stress_averaged_over_directions_N_per_m": 0.8, "outer_atoms_move_out_from_slab_middle_A": [{"Y": -0.11}, {"Y": -0.09}]}, "structure": {"cell": {"a": 3.963, "b": 4.342, "c": 21.803}, "sites": [["Y", "2a", 0, 0, 0], ["Y", "2a", 0, 0, 0.3929], ["Y", "2b", 0, 0.5, 0.1357], ["Y", "2b", 0, 0.5, 0.75], ["Pt", "2a", 0, 0, 0.5302], ["Ga", "2a", 0, 0, 0.8562], ["Ga", "2b", 0, 0.5, 0.2818], ["Ga", "2b", 0, 0.5, 0.6099]], "relaxed_in": "r²SCAN", "starting_structure": "a calculated one, made by putting other elements into a structure from the Materials Project or the Crystallography Open Database and relaxing it with the learned potential PET-OMat", "slab": {"atoms": 8, "thickness_A": 10.9, "surface_cell": {"a": 3.96, "b": 4.34, "gamma": 90.0}}}, "ground_state": {"method": "r²SCAN", "program": "dft", "energy_above_hull_meV_per_atom": 20, "magnetic_order": "none"}, "notes_on_the_results": {"notes": ["The cut breaks 23.2 Y–Y (3.85 Å) and 11.6 Y–Ga (3.05 to 3.18 Å) bonds per nm², for the two new faces together.", "Another cut of this face gives 0.94 J/m², as the mean of its two sides."]}, "run_times": {"this_property": ["The learned potential PET-OMat, first guess at the structure, which DFT may not use (8 atoms): 10 s on 4 vCPUs (AMD EPYC).", "The learned potential PET-OMat, screening and relaxations of candidate slabs, 3 runs (at most 112 atoms): from 45 s (1 face) to 4.0 min (15 faces) on 16 vCPUs (AMD EPYC), summing to 5.8 min.", "r²SCAN relaxation in a fixed cell, 6 runs (cell with vacuum): from 15 s (8 atoms, 90 k-points, 4 steps) to 3.7 min (24 atoms, 36 k-points, 6 steps) on 16 vCPUs, summing to 8.5 min.", "r²SCAN single point, 2 runs (8 atoms, 182 k-points, cell with vacuum): 63 to 64 s each on 4 vCPUs (Intel Xeon).", "r²SCAN single point, 7 runs: from 34 s (8 atoms, 1,105 k-points) to 2.9 min (24 atoms, 70 k-points, cell with vacuum) on 16 vCPUs, summing to 12 min.", "Together these used 7.1 vCPU-hours.", "These runs were for 6 cuts of its faces together."]}}